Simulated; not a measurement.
{"formula": "Ca3AuSi3", "space_group": "C2/m", "property": "optical response and colour of a metal", "method": {"name": "r²SCAN", "program": "dft", "known_error": "In our tests on 21 metals, its reflectance near 633 nm missed the measured one by 4 percentage points in the median, but by 19 to 28 in copper, TiN and AuAl₂, and in an earlier test by 38 in VN."}, "notes": ["The spectrum is that of independent particles, without local fields or spin–orbit coupling. The free electrons' damping isn't calculated, but taken as 0.1 eV. The transitions between bands are smeared by 0.1 eV, and their lifetimes, which would smooth peaks and dips, are left out.", "A reflectance is a flat surface's at normal incidence, and the colour is that of its mirror reflection in daylight. They and ε are means over polarisations. The film is free-standing and has that mean ε, and the sunlight is AM1.5G. The sphere is far smaller than the wavelength, and a value for a range is a mean over photon energy.", "The lowest plasmon is taken as the first energy at which ε₁ rises through zero with an ε₂ under 2, or under 5 if that zero is sharp. The strongest peak of energy loss can lie far higher. Over 8 eV ε₁ often grazes zero, so the plasmon can be many eV wide, and another zero could have counted. Its energy hasn't been tested against measurement."], "caution": "The crystal's structure or ground state is in some doubt; see the notes after the results.", "structure": {"cell": {"a": 10.727, "b": 4.42, "c": 14.437, "beta": 112.46}, "sites": [["Ca", "4i", 0.067, 0, 0.386], ["Ca", "4i", 0.0994, 0, 0.9231], ["Ca", "4i", 0.2564, 0, 0.2222], ["Au", "4i", 0.225, 0, 0.6214], ["Si", "4i", 0.385, 0, 0.4512], ["Si", "4i", 0.3963, 0, 0.9261], ["Si", "4i", 0.4486, 0, 0.7766]], "relaxed_in": "r²SCAN", "starting_structure": "a guess, made by putting other elements into a known structure and scaling its cell"}, "values": {"unscreened_plasma_energy_of_free_electrons_eV": 2.7, "least_unscreened_plasma_energy_over_polarisations_eV": 1.47, "polarisation_of_plasmon_and_onset": "in the direction in which the crystal conducts best", "lowest_plasmon_eV": 13.5, "interband_onset_eV": null, "reflectance_percent": {"450 nm": 44, "550 nm": 42, "633 nm": 41, "650 nm": 40}, "permittivity_at_633_nm": {"ε1": 9.8, "ε2": 14}, "interband_ε2": {"0.5 eV": 9.0, "0.75 eV": 8.8, "1 eV": 13, "1.25 eV": 12, "1.5 eV": 12, "2 eV": 15, "3 eV": 13, "5 eV": 6.4}, "colour_CIELAB": {"L*": 71, "a*": 0, "b*": -2, "C*": 2}, "sunlight_absorbed_by_an_opaque_piece_percent": 57, "daylight_through_a_10_nm_film_percent": 30, "width_of_hyperbolic_range_eV": 0.2, "absorption_of_a_small_sphere_in_water_um2_per_um3": {"400 to 700 nm": 13, "700 to 1350 nm": 6.5}, "mean_interband_ε2_from_800_to_2500_nm": 11}, "ground_state": {"method": "r²SCAN", "program": "dft", "energy_above_hull_meV_per_atom": 6, "magnetic_order": "none"}, "notes_on_the_results": {"notes": ["The free electrons' plasma energy is 2.70 eV (3.7 along b, 2.5 at 7° from a and 1.5 nearly perpendicular to the ab plane). The plasmon is given for light polarised in the direction in which the crystal conducts best. That polarisation's ε₁ first rises through zero at 1.06 eV, but with an ε₂ of 6.8 that is too damped to count as a plasmon. The lowest zero that is sharp, or has little loss, is the plasmon at 13.50 eV.", "Up to 8 eV, the mean ε₂ of the transitions between bands has a local peak of 15 at 2.1 eV. For light polarised in the direction in which the crystal conducts best, the ε₂ of the transitions between bands is already over 1 at 0.3 eV, the lowest energy that is looked at, so no onset is given. A clear window, in which it stays under 1 just above the plasmon, is looked for only where the plasmon lies under 5 eV.", "At 633 nm, by axis, ε is 7.0 + 12i at 6° from a, 8.4 + 7.6i along b and 14 + 23i nearly perpendicular to the ab plane. Depending on the polarisation, the reflectance runs from 33 to 51%, a contrast of 19 points by the unrounded values.", "The absorption of a small sphere of it in water has no strong, clear peak between 0.5 and 5 eV, but rises to 73 μm² per μm³ by 5 eV. The sphere's plasmon needs ε₁ near −3.5 and a small ε₂.", "From 0.57 eV to 0.77 eV the crystal is hyperbolic: ε₁ is negative for one polarisation and positive for another, and in both larger in size than ε₂. The loss matters least at 0.66 eV, where ε is −17 + 10i along b and 17 + 10i at 3° from c. Its lower end is set by the positive ε₁, and just beyond it ε is 11 + 11i along c. Its upper end is set by the negative ε₁, and just beyond it ε is −8.6 + 8.8i along b.", "The remaining notes are on the crystal's structure and ground state.", "The crystal's relaxation moved far from the starting structure."]}, "run_times": {"this_property": ["r²SCAN single point with independent-particle optics (14 atoms, 225 k-points, 181 bands, k·p interpolation between the k-points): 66 s on 16 vCPUs (AMD EPYC)."]}}